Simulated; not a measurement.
{"property": "core-level binding energies and their shifts (XPS)", "surface": "bare CoSi₂(111), ending in a Si–Co–Si trilayer", "species": "WF6 (tungsten hexafluoride), after a reaction on the surface. It is split into F5W (bonded to the surface's Co and Si) and F (bonded to the surface's Si). Within the adsorbate 1 W–F bond opened.", "structure_from": "r²SCAN+rVV10 in our DFT code relaxed it, after a search with a learned potential. That search was for the whole adsorbate and met this product on the way, so other products may lie lower, and the barrier to it wasn't calculated. In that functional it lies at -1.99 eV from the clean slab and the free adsorbate.", "series": ["Core levels of the products of the adsorption of compounds of W on bare CoSi₂(111), ending in a Si–Co–Si trilayer, changing the ligands", "Core levels of the products of the adsorption of the compounds MF6 on bare CoSi₂(111), ending in a Si–Co–Si trilayer, changing the central atom M", "Core levels of the products of the adsorption of WF6 on bare silicides and aluminides, changing the compound"], "slab": "The slab was cut from the bulk crystal, with 3 Si–Co–Si trilayers. The lowest is held at the bulk's places. Here its cell has 54 Si, 27 Co, W and 6 F in all, on 1.10 nm², which makes 0.91 of the added species per nm².", "definition": "A binding energy is the energy that takes one electron out of that atom's core shell, with the other electrons relaxed and the nuclei held, as in the main line of an X-ray photoelectron spectrum (XPS). It counts from the Fermi level. For a shift from a gas, the clean face's work function is added. A shift is this line less the other, so that a positive one is a higher binding energy. Its initial-state part is the change in the depth of the shell's Kohn–Sham level without a hole, and its final-state part is the rest, which is negative where the hole is better screened. Satellites, multiplets and vibrations are left out.", "method": "Plane-wave PAW DFT in VASP 6.6.1, in r²SCAN, RPBE and PBEsol, all on that one structure, with a cutoff of 450 eV, real-space projectors, Gaussian smearing of 0.15 eV, a shifted 3×3 mesh, and the Coulomb kernel cut off across the vacuum. The PAW files are Si_GW, Co, W_sv_GW and F. Each energy is the difference of two self-consistent total energies, with and without the hole (ΔSCF). The hole is spherical and has no spin, and the rest of the core is frozen. The runs have no spin. The electron goes to the Fermi level. Our own classical correction, for a charge and its mirror image with the calculated dipole, takes out the repulsion of the hole's periodic images. Charges are Bader's, from critic2, and count the hole's own. They're only a rough guide to a shift, since a hole makes its atom's basin swell, and the border between two atoms of one element moves easily. So a species' gain of Bader electrons overstates what the hole draws from the slab, most of all where its atom is bonded to the surface. A bond here is a distance within about 0.4 Å of the sum of two covalent radii.", "scale": "The calculation gives only differences, so each functional is made to match one measured line of each element, which no shift depends on: W 4f7/2 at 31.4 eV from the Fermi level in tungsten (as given by the X-Ray Data Booklet); F 1s at 694.31 eV in HF gas (as given by Beach, 1985); Co 2p3/2 at 778.06 eV from the Fermi level in CoTe₂ (as given by Shelke et al., 2025); Si 2p3/2 at 107.1 eV in SiH4 gas (our estimate from the 107.3 eV that Ozaki et al., 2016 give for Si 2p, which we take for the doublet's centre).", "known_errors": "Our lab check was on faces of metals, clean and with atoms or small molecules. r²SCAN missed 19 measured shifts of the substrate's own top atoms by 0.07 eV on average, or 20% of their mean size (RPBE by 0.06 eV and PBEsol by 0.06 eV), and by 0.1 at most, and had the right sign in 15 of the 15 of 0.2 eV or more. It missed 34 binding energies by 0.20 eV on average, or 0.05% (RPBE by 0.26 eV and PBEsol by 0.27 eV), and by 0.7 at most. In a change of those from one species or surface to another it missed by 0.29 eV, or 23% of the changes' mean size. That met our own marks. It had no case like this one, with such a species on this sort of substrate, so these values' errors may be larger. A transition metal's own line in a compound is less sure: r²SCAN missed 6 measured shifts of Ti, Cr, Fe and Co between gases by 0.45 eV on average, or 18% (HSE06 by 0.30 eV). The scale of W and Co is set in a metallic crystal, and carries over to other materials less well. On such scales r²SCAN's binding energies of gases were off from measurements by -0.1 to +0.1 eV for Sn, -1.2 to -0.3 eV for Ti, -1.1 to -0.3 eV for Cr, +0.3 to +0.4 eV for Fe and +0.2 to +0.9 eV for Co (at most 0.3%), and no other element was tested. A distance between such a line and another element's has that error too, and shifts between like compounds should be surer. On the molecules by which we chose the PAW files, r²SCAN's shifts differed on average from those of all-electron PySCF, whose whole core relaxes, by 0.07 eV for W (1%; 4 molecules; 0.03 eV in the final-state part alone), 0.03 eV for F (3%; 8 molecules; 0.01 eV in the final-state part alone), 0.04 eV for Co (5%; 2 molecules; 0.17 eV in the final-state part alone) and 0.18 eV for Si (7%; 6 molecules; 0.11 eV in the final-state part alone). In tests on Al, Cu or Ru, a line moved by 0.02 eV on average and 0.07 at most with the holes twice as far apart, at the same coverage (6 holes, in PBEsol); by 0.01 eV on average and 0.02 at most with a finer k-mesh (6 holes, in PBEsol); by 0.04 eV on average and 0.14 at most with a cutoff of 600 eV and exact projectors (6 holes, in r²SCAN). At the top of a tall species the holes' distance moved one by 0.11 eV. No thicker slab of a metal was tested. No shift of a surface species from a free molecule was checked against measurements, and such a one also has the error of the face's vacuum level. The lines are for this coverage, and include the field of the species in the other cells. In three PBEsol tests outside metals, a quarter of the coverage moved a line by 0.14 to 0.37 eV, or 14 to 27% of the species' change to the vacuum level. A line also depends on its structure: bonds 0.02 Å shorter moved one molecule's Hf 4f by 0.22 eV.", "substrate": {"about": "Its own lines are of a hole in a supercell of 81 atoms of the bulk crystal, at the slab's calculated lattice. The scales' crystals have lattices of their own, so even a pure metal's line can differ a little from the one that sets its scale.", "binding_energy_eV": {"Co 2p3/2": {"r²SCAN": 778.54, "RPBE": 778.61, "PBEsol": 778.59}, "Si 2p3/2": {"r²SCAN": 99.39, "RPBE": 99.5, "PBEsol": 99.58}}, "clean_face's_work_function_eV": {"r²SCAN": 5.29, "RPBE": 5.06, "PBEsol": 5.2}, "work_function_with_the_species_in_r²SCAN_eV": 5.35}, "lines": [{"line": "W 4f7/2", "atom": "W1", "which_is": "W in F5W, bonded to 5 F, and to Co of the surface", "atoms_like_it_with_itself": 1, "bond_lengths_ang": {"F": [1.83, 1.83, 1.84, 2.32, 2.32], "surface Co": [2.27]}, "height_over_the_clean_face's_outermost_heavy_atom_ang": 2.0, "binding_energy_eV": {"r²SCAN": 33.77, "RPBE": 33.65, "PBEsol": 33.64}, "shifts": [{"from": "free WF6's W bonded to 6 F", "eV": {"r²SCAN": -6.81, "RPBE": -6.47, "PBEsol": -6.34}, "initial-state_part_in_r²SCAN_eV": -2.34, "final-state_part_in_r²SCAN_eV": -4.47}], "in_r²SCAN": {"bader_charge_without_and_with_the_hole_e": [2.31, 1.92], "species'_gain_of_bader_electrons_with_the_hole": 1.24, "correction_for_the_hole's_images_already_included_eV": 0.0}}, {"line": "F 1s", "atom": "F2", "which_is": "F, bonded to Si of the surface", "atoms_like_it_with_itself": 1, "bond_lengths_ang": {"surface Si": [1.62]}, "height_over_the_clean_face's_outermost_heavy_atom_ang": 1.6, "binding_energy_eV": {"r²SCAN": 684.5, "RPBE": 684.47, "PBEsol": 684.56}, "shifts": [{"from": "free WF6's F bonded to W", "eV": {"r²SCAN": -3.6, "RPBE": -3.61, "PBEsol": -3.58}, "initial-state_part_in_r²SCAN_eV": -1.34, "final-state_part_in_r²SCAN_eV": -2.26}], "in_r²SCAN": {"bader_charge_without_and_with_the_hole_e": [-0.85, -0.09], "species'_gain_of_bader_electrons_with_the_hole": 0.37, "correction_for_the_hole's_images_already_included_eV": -0.01}}, {"line": "F 1s", "atom": "F3", "which_is": "F in F5W, bonded to W, and to Si of the surface", "atoms_like_it_with_itself": 2, "bond_lengths_ang": {"W": [2.32], "surface Si": [1.68]}, "height_over_the_clean_face's_outermost_heavy_atom_ang": 1.7, "binding_energy_eV": {"r²SCAN": 685.43, "RPBE": 685.36, "PBEsol": 685.48}, "shifts": [{"from": "free WF6's F bonded to W", "eV": {"r²SCAN": -2.67, "RPBE": -2.72, "PBEsol": -2.66}, "initial-state_part_in_r²SCAN_eV": -0.23, "final-state_part_in_r²SCAN_eV": -2.44}], "in_r²SCAN": {"bader_charge_without_and_with_the_hole_e": [-0.84, -0.11], "species'_gain_of_bader_electrons_with_the_hole": 0.48, "correction_for_the_hole's_images_already_included_eV": -0.01}}, {"line": "F 1s", "atom": "F4", "which_is": "F in F5W, bonded to W", "atoms_like_it_with_itself": 3, "bond_lengths_ang": {"W": [1.83]}, "height_over_the_clean_face's_outermost_heavy_atom_ang": 2.7, "binding_energy_eV": {"r²SCAN": 684.88, "RPBE": 684.91, "PBEsol": 685.01}, "shifts": [{"from": "free WF6's F bonded to W", "eV": {"r²SCAN": -3.23, "RPBE": -3.17, "PBEsol": -3.13}, "initial-state_part_in_r²SCAN_eV": -0.45, "final-state_part_in_r²SCAN_eV": -2.78}], "in_r²SCAN": {"bader_charge_without_and_with_the_hole_e": [-0.58, 0.03], "species'_gain_of_bader_electrons_with_the_hole": 0.8, "correction_for_the_hole's_images_already_included_eV": -0.03}}, {"line": "Co 2p3/2", "atom": "Co5", "which_is": "surface Co bonded to 7 Si, and to W of the species", "atoms_like_it_with_itself": 1, "bond_lengths_ang": {"Si": "2.29 to 2.59", "species W": [2.27]}, "height_over_the_clean_face's_outermost_heavy_atom_ang": -0.2, "binding_energy_eV": {"r²SCAN": 779.3, "RPBE": 779.29, "PBEsol": 779.27}, "shifts": [{"from": "the substrate's own line", "eV": {"r²SCAN": 0.76, "RPBE": 0.69, "PBEsol": 0.68}, "initial-state_part_in_r²SCAN_eV": 0.89, "final-state_part_in_r²SCAN_eV": -0.13}], "in_r²SCAN": {"bader_charge_without_and_with_the_hole_e": [-1.06, -0.84], "correction_for_the_hole's_images_already_included_eV": 0.0}}, {"line": "Si 2p3/2", "atom": "Si6", "which_is": "surface Si bonded to 3 Co and 3 Si, and to F of the species", "atoms_like_it_with_itself": 3, "bond_lengths_ang": {"Co": [2.24, 2.25, 2.29], "Si": [2.53, 2.59, 2.6], "species F": [1.68]}, "height_over_the_clean_face's_outermost_heavy_atom_ang": 0.0, "binding_energy_eV": {"r²SCAN": 100.03, "RPBE": 100.06, "PBEsol": 100.12}, "shifts": [{"from": "the substrate's own line", "eV": {"r²SCAN": 0.64, "RPBE": 0.57, "PBEsol": 0.55}, "initial-state_part_in_r²SCAN_eV": 0.49, "final-state_part_in_r²SCAN_eV": 0.15}], "in_r²SCAN": {"bader_charge_without_and_with_the_hole_e": [1.15, 0.29], "range_of_the_like_atoms'_initial-state_shifts_from_this_one_eV": [-0.15, 0.0], "correction_for_the_hole's_images_already_included_eV": 0.0}}], "agreement_of_the_functionals": {"shifts_whose_sign_they_agree_on": 6, "shifts_whose_sign_they_disagree_on": 0, "their_mean_span": "0.14 eV, or 5% of the shifts' mean size"}, "clean_face's_top_atoms'_binding_energies_in_r²SCAN_eV": ["Si bonded to 3 Co and 3 Si, 0.0 Å deep: 98.54", "Co bonded to 7 Si, 0.7 Å deep: 778.24", "Si bonded to 4 Co and 3 Si, 1.4 Å deep: 99.23", "Si bonded to 4 Co, 2.9 Å deep: 99.33"], "structure": {"about": "In Å, with z along the outward normal. The atoms with lines are numbered, and the rest of the species and the slab's nearest atoms follow.", "cell_ang": [[11.259, 0.0, 0.0], [-5.629, 9.75, 0.0], [0.0, 0.0, 21.0]], "atoms": ["W1 0.00 0.00 0.00", "F2 2.65 -1.53 -0.44", "F3 0.22 2.28 -0.37", "F4 1.58 0.58 0.72", "Co5 0.23 -0.13 -2.25", "Si6 0.24 2.15 -2.04", "F -1.53 0.89 0.51", "F -1.86 -1.33 -0.37", "F 0.29 -1.66 0.72", "Si 2.21 -1.28 -1.97", "Si -1.74 -1.28 -2.04", "Co 2.12 3.11 -2.81", "Co -1.64 3.11 -2.82", "Si -1.60 0.93 -3.41", "Si 0.24 -2.25 -3.40", "Si 2.07 0.92 -3.40", "Si 0.24 4.23 -3.49", "Si 0.24 -0.14 -4.84", "Co 3.99 -0.12 -2.83", "Co 2.10 -3.39 -2.83", "Co -3.51 -0.13 -2.82", "Co -1.63 -3.38 -2.81", "Si 4.00 -2.31 -3.48", "Si -3.51 2.03 -2.12"]}, "run_times": ["the ground state of a slab in VASP, in PBEsol and then RPBE and then r²SCAN (88 atoms): 1,761 s on 16 vCPUs (AMD EPYC).", "a core hole of a slab in VASP, in PBEsol and then RPBE and then r²SCAN, 6 runs (88 atoms): 2,030 to 2,920 s each on 16 vCPUs (AMD EPYC)."]}